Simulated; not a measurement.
{"material": "amorphous Al₀.₆P₀.₄O₁.₁₆N₀.₅ on GaN", "family": "amorphous insulators on GaN and silicon carbide", "design": {"channel": "GaN", "host": "Al", "guest": "P", "share": 0.4, "nitrogen": 0.3}, "what": "one periodic stack of amorphous Al₀.₆P₀.₄O₁.₁₆N₀.₅ and GaN(0001), with two interfaces", "formula": "Al29Ga120H18N146O61P19", "method": "Quenched from the melt with the learned potential PET-MAD, and partly relaxed in r²SCAN with the channel's inner planes held. The barriers use this stack's line-up, HSE06 edges for the channel, and dielectric-dependent PBE0 edges for the vibrating glass. The channel is two mirrored halves, whose backs are capped with hydrogen and face each other across a gap.", "check_against_measurements": {"summary": "Barriers for holes were compared with 18 photoemission values from three groups, mostly of simple oxides on GaN. A change of insulator within one group's values was 0.63 eV off, against 1.03 eV for predicting no change, but among the metal oxides alone it was hardly better than predicting no change. Barriers for electrons failed the same check (1.6 eV off, no better than no change), and oxynitrides, the interface's own dipole and the other properties are unchecked.", "properties": {"barrier for holes": {"bar": "missed, with an error in a change of 0.63 eV, where 0.5 was allowed and predicting no change gives 1.03", "least_change_taken_as_resolved": "0.65 eV"}}, "failed": {"barrier for electrons": "an error in a change of 1.63 eV, against a bar of 0.50 and 1.60 for predicting no change"}}, "known_limit": "Against 12 measured cases on GaN and SiC, ten of this method's conduction edges were within about 0.8 eV, as often high as low. MgO's was about 3 eV too low, and that of an oxide of Al and Ti 1.5 eV too high. So a change in the barrier for electrons between insulators was no better than predicting none.", "caveats": ["By our own rule, a cell is partly crystallised if its cations' strongest Bragg peak is over half a perfect crystal's. Glassy ones have 0.15 to 0.4 of it, and some lie between.", "The hybrid's gaps of these glasses can miss those of real films by about 2 eV either way. Silica's is 9.9 eV against a measured 8.9 (Afanas'ev and Stesmans, 2000), and MgO's barriers on GaN are 2.3 eV for holes and 0.1 for electrons, against a measured 1.2 and 2.8 (Supardan and colleagues, 2019)."], "against_photoemission": "This very pair wasn't compared. In the check's Al₂O₃ on GaN, the insulator's conduction edge over the channel's valence edge is 0.13 eV above the median of 3 series of measurements (whose values span 0.8 eV), and the barrier for holes is within 0.1 eV of the median of 2 series of measurements (whose values span 0.8 eV). In the check's Al₀.₆₄Ti₀.₃₆O₁.₆₈ on GaN, the insulator's conduction edge over the channel's valence edge is 1.55 eV above one group's measured value, and the barrier for holes is 0.66 eV above one group's measured value. Nitrogen moves the valence edge, and this design may miss by another amount.", "quench_ps": 13.8, "partly_crystallised": false, "strongest_bragg_peak_of_the_cations": 0.169, "barriers_ev": {"electrons": 3.679, "holes": -0.088}, "r2scan_gap_at_one_k_point_ev": 0.225, "largest_force_left_ev_angstrom": 0.095, "structure_from_learned_potential": {"lattice_angstrom": [[9.567, 5.524, 0.0], [-9.567, 5.524, 0.0], [0.0, 0.0, 45.787]], "sites_fractional": [["Ga", 0.9941, 0.4953, 0.608], ["Ga", 0.1691, 0.8311, 0.6129], ["Ga", 0.0052, 0.0003, 0.6139], ["Ga", 0.1692, 0.3437, 0.6103], ["Ga", 0.3363, 0.673, 0.6118], ["Ga", 0.3398, 0.164, 0.6119], ["Ga", 0.4948, 0.4971, 0.6101], ["Ga", 0.667, 0.8293, 0.6143], ["Ga", 0.5049, 0.0008, 0.6128], ["Ga", 0.666, 0.3324, 0.612], ["Ga", 0.8251, 0.6652, 0.6117], ["Ga", 0.838, 0.1626, 0.6138], ["N", 0.1642, 0.6635, 0.5984], ["N", 0.3348, 0.9944, 0.5977], ["N", 0.1723, 0.1722, 0.6005], ["N", 0.3347, 0.5068, 0.5973], ["N", 0.5063, 0.8368, 0.5985], ["N", 0.5017, 0.332, 0.5977], ["N", 0.661, 0.665, 0.5974], ["N", 0.8368, 0.9966, 0.5995], ["N", 0.6751, 0.1708, 0.5991], ["N", 0.828, 0.5006, 0.5986], ["N", 0.9998, 0.8305, 0.6004], ["N", 0.997, 0.327, 0.5973], ["Ga", 0.1674, 0.6673, 0.5556], ["Ga", 0.3339, 0.9989, 0.5556], ["Ga", 0.1674, 0.1671, 0.5565], ["Ga", 0.3338, 0.5015, 0.555], ["Ga", 0.5018, 0.8343, 0.5561], ["Ga", 0.5003, 0.3329, 0.5553], ["Ga", 0.6658, 0.6674, 0.5554], ["Ga", 0.8334, 0.9992, 0.5566], ["Ga", 0.6682, 0.1672, 0.5562], ["Ga", 0.8314, 0.4999, 0.5554], ["Ga", 0.0002, 0.8332, 0.5565], ["Ga", 0.9989, 0.3309, 0.555], ["N", 0.0, 0.5, 0.5421], ["N", 0.1667, 0.8333, 0.5421], ["N", 0.0, 0.0, 0.5421], ["N", 0.1667, 0.3333, 0.5421], ["N", 0.3333, 0.6667, 0.5421], ["N", 0.3333, 0.1667, 0.5421], ["N", 0.5, 0.5, 0.5421], ["N", 0.6667, 0.8333, 0.5421], ["N", 0.5, 0.0, 0.5421], ["N", 0.6667, 0.3333, 0.5421], ["N", 0.8333, 0.6667, 0.5421], ["N", 0.8333, 0.1667, 0.5421], ["Ga", 0.0, 0.5, 0.4993], ["Ga", 0.1667, 0.8333, 0.4993], ["Ga", 0.0, 0.0, 0.4993], ["Ga", 0.1667, 0.3333, 0.4993], ["Ga", 0.3333, 0.6667, 0.4993], ["Ga", 0.3333, 0.1667, 0.4993], ["Ga", 0.5, 0.5, 0.4993], ["Ga", 0.6667, 0.8333, 0.4993], ["Ga", 0.5, 0.0, 0.4993], ["Ga", 0.6667, 0.3333, 0.4993], ["Ga", 0.8333, 0.6667, 0.4993], ["Ga", 0.8333, 0.1667, 0.4993], ["N", 0.1667, 0.6667, 0.4854], ["N", 0.3333, 1.0, 0.4854], ["N", 0.1667, 0.1667, 0.4854], ["N", 0.3333, 0.5, 0.4854], ["N", 0.5, 0.8333, 0.4854], ["N", 0.5, 0.3333, 0.4854], ["N", 0.6667, 0.6667, 0.4854], ["N", 0.8333, 1.0, 0.4854], ["N", 0.6667, 0.1667, 0.4854], ["N", 0.8333, 0.5, 0.4854], ["N", 0.0, 0.8333, 0.4854], ["N", 1.0, 0.3333, 0.4854], ["Ga", 0.1667, 0.6667, 0.4426], ["Ga", 0.3333, 1.0, 0.4426], ["Ga", 0.1667, 0.1667, 0.4426], ["Ga", 0.3333, 0.5, 0.4426], ["Ga", 0.5, 0.8333, 0.4426], ["Ga", 0.5, 0.3333, 0.4426], ["Ga", 0.6667, 0.6667, 0.4426], ["Ga", 0.8333, 1.0, 0.4426], ["Ga", 0.6667, 0.1667, 0.4426], ["Ga", 0.8333, 0.5, 0.4426], ["Ga", 0.0, 0.8333, 0.4426], ["Ga", 1.0, 0.3333, 0.4426], ["N", 0.0, 0.5, 0.4286], ["N", 0.1667, 0.8333, 0.4286], ["N", 0.0, 0.0, 0.4286], ["N", 0.1667, 0.3333, 0.4286], ["N", 0.3333, 0.6667, 0.4286], ["N", 0.3333, 0.1667, 0.4286], ["N", 0.5, 0.5, 0.4286], ["N", 0.6667, 0.8333, 0.4286], ["N", 0.5, 0.0, 0.4286], ["N", 0.6667, 0.3333, 0.4286], ["N", 0.8333, 0.6667, 0.4286], ["N", 0.8333, 0.1667, 0.4286], ["Ga", 0.0, 0.5, 0.3859], ["Ga", 0.1667, 0.8333, 0.3859], ["Ga", 0.0, 0.0, 0.3859], ["Ga", 0.1667, 0.3333, 0.3859], ["Ga", 0.3333, 0.6667, 0.3859], ["Ga", 0.3333, 0.1667, 0.3859], ["Ga", 0.5, 0.5, 0.3859], ["Ga", 0.6667, 0.8333, 0.3859], ["Ga", 0.5, 0.0, 0.3859], ["Ga", 0.6667, 0.3333, 0.3859], ["Ga", 0.8333, 0.6667, 0.3859], ["Ga", 0.8333, 0.1667, 0.3859], ["N", 0.1667, 0.6667, 0.3719], ["N", 0.3333, 1.0, 0.3719], ["N", 0.1667, 0.1667, 0.3719], ["N", 0.3333, 0.5, 0.3719], ["N", 0.5, 0.8333, 0.3719], ["N", 0.5, 0.3333, 0.3719], ["N", 0.6667, 0.6667, 0.3719], ["N", 0.8333, 1.0, 0.3719], ["N", 0.6667, 0.1667, 0.3719], ["N", 0.8333, 0.5, 0.3719], ["N", 0.0, 0.8333, 0.3719], ["N", 1.0, 0.3333, 0.3719], ["H", 0.3333, 1.0, 0.3496], ["H", 0.1667, 0.1667, 0.3496], ["H", 0.3333, 0.5, 0.3496], ["H", 0.5, 0.8333, 0.3496], ["H", 0.6667, 0.6667, 0.3496], ["H", 0.6667, 0.1667, 0.3496], ["H", 0.8333, 0.5, 0.3496], ["H", 0.0, 0.8333, 0.3496], ["H", 1.0, 0.3333, 0.3496], ["Ga", 0.003, 0.498, 0.9957], ["Ga", 0.1613, 0.8346, 0.0014], ["Ga", 0.0003, 0.0021, 0.0029], ["Ga", 0.1717, 0.3359, 0.0002], ["Ga", 0.3351, 0.6697, 0.9997], ["Ga", 0.3347, 0.17, 0.0043], ["Ga", 0.5031, 0.5098, 0.9969], ["Ga", 0.6653, 0.8398, 0.9987], ["Ga", 0.4969, 0.0061, 0.0016], ["Ga", 0.6736, 0.35, 0.9983], ["Ga", 0.8399, 0.6763, 0.9988], ["Ga", 0.8335, 0.1703, 0.9993], ["N", 0.1656, 0.6665, 0.0116], ["N", 0.3298, 0.9996, 0.0153], ["N", 0.1667, 0.1679, 0.0154], ["N", 0.3384, 0.5058, 0.014], ["N", 0.498, 0.8387, 0.0138], ["N", 0.5006, 0.3416, 0.0132], ["N", 0.6691, 0.6736, 0.0127], ["N", 0.8326, 0.0035, 0.0134], ["N", 0.6667, 0.1748, 0.0126], ["N", 0.847, 0.5115, 0.0133], ["N", 0.9997, 0.8378, 0.016], ["N", 0.0006, 0.3349, 0.0129], ["Ga", 0.1657, 0.6652, 0.0558], ["Ga", 0.3327, 0.9991, 0.0578], ["Ga", 0.1663, 0.1671, 0.0577], ["Ga", 0.335, 0.5007, 0.0564], ["Ga", 0.4996, 0.8334, 0.0567], ["Ga", 0.5015, 0.3362, 0.0564], ["Ga", 0.667, 0.6673, 0.0558], ["Ga", 0.8326, 0.0002, 0.0567], ["Ga", 0.6671, 0.1686, 0.0562], ["Ga", 0.8365, 0.5022, 0.0559], ["Ga", 0.9992, 0.8329, 0.0577], ["Ga", 0.0001, 0.3343, 0.056], ["N", 0.0, 0.5, 0.0707], ["N", 0.1667, 0.8333, 0.0707], ["N", 0.0, 0.0, 0.0707], ["N", 0.1667, 0.3333, 0.0707], ["N", 0.3333, 0.6667, 0.0707], ["N", 0.3333, 0.1667, 0.0707], ["N", 0.5, 0.5, 0.0707], ["N", 0.6667, 0.8333, 0.0707], ["N", 0.5, 0.0, 0.0707], ["N", 0.6667, 0.3333, 0.0707], ["N", 0.8333, 0.6667, 0.0707], ["N", 0.8333, 0.1667, 0.0707], ["Ga", 0.0, 0.5, 0.1134], ["Ga", 0.1667, 0.8333, 0.1134], ["Ga", 0.0, 0.0, 0.1134], ["Ga", 0.1667, 0.3333, 0.1134], ["Ga", 0.3333, 0.6667, 0.1134], ["Ga", 0.3333, 0.1667, 0.1134], ["Ga", 0.5, 0.5, 0.1134], ["Ga", 0.6667, 0.8333, 0.1134], ["Ga", 0.5, 0.0, 0.1134], ["Ga", 0.6667, 0.3333, 0.1134], ["Ga", 0.8333, 0.6667, 0.1134], ["Ga", 0.8333, 0.1667, 0.1134], ["N", 0.1667, 0.6667, 0.1274], ["N", 0.3333, 1.0, 0.1274], ["N", 0.1667, 0.1667, 0.1274], ["N", 0.3333, 0.5, 0.1274], ["N", 0.5, 0.8333, 0.1274], ["N", 0.5, 0.3333, 0.1274], ["N", 0.6667, 0.6667, 0.1274], ["N", 0.8333, 1.0, 0.1274], ["N", 0.6667, 0.1667, 0.1274], ["N", 0.8333, 0.5, 0.1274], ["N", 0.0, 0.8333, 0.1274], ["N", 1.0, 0.3333, 0.1274], ["Ga", 0.1667, 0.6667, 0.1702], ["Ga", 0.3333, 1.0, 0.1702], ["Ga", 0.1667, 0.1667, 0.1702], ["Ga", 0.3333, 0.5, 0.1702], ["Ga", 0.5, 0.8333, 0.1702], ["Ga", 0.5, 0.3333, 0.1702], ["Ga", 0.6667, 0.6667, 0.1702], ["Ga", 0.8333, 1.0, 0.1702], ["Ga", 0.6667, 0.1667, 0.1702], ["Ga", 0.8333, 0.5, 0.1702], ["Ga", 0.0, 0.8333, 0.1702], ["Ga", 1.0, 0.3333, 0.1702], ["N", 0.0, 0.5, 0.1841], ["N", 0.1667, 0.8333, 0.1841], ["N", 0.0, 0.0, 0.1841], ["N", 0.1667, 0.3333, 0.1841], ["N", 0.3333, 0.6667, 0.1841], ["N", 0.3333, 0.1667, 0.1841], ["N", 0.5, 0.5, 0.1841], ["N", 0.6667, 0.8333, 0.1841], ["N", 0.5, 0.0, 0.1841], ["N", 0.6667, 0.3333, 0.1841], ["N", 0.8333, 0.6667, 0.1841], ["N", 0.8333, 0.1667, 0.1841], ["Ga", 0.0, 0.5, 0.2269], ["Ga", 0.1667, 0.8333, 0.2269], ["Ga", 0.0, 0.0, 0.2269], ["Ga", 0.1667, 0.3333, 0.2269], ["Ga", 0.3333, 0.6667, 0.2269], ["Ga", 0.3333, 0.1667, 0.2269], ["Ga", 0.5, 0.5, 0.2269], ["Ga", 0.6667, 0.8333, 0.2269], ["Ga", 0.5, 0.0, 0.2269], ["Ga", 0.6667, 0.3333, 0.2269], ["Ga", 0.8333, 0.6667, 0.2269], ["Ga", 0.8333, 0.1667, 0.2269], ["N", 0.1667, 0.6667, 0.2409], ["N", 0.3333, 1.0, 0.2409], ["N", 0.1667, 0.1667, 0.2409], ["N", 0.3333, 0.5, 0.2409], ["N", 0.5, 0.8333, 0.2409], ["N", 0.5, 0.3333, 0.2409], ["N", 0.6667, 0.6667, 0.2409], ["N", 0.8333, 1.0, 0.2409], ["N", 0.6667, 0.1667, 0.2409], ["N", 0.8333, 0.5, 0.2409], ["N", 0.0, 0.8333, 0.2409], ["N", 1.0, 0.3333, 0.2409], ["H", 0.3333, 1.0, 0.2632], ["H", 0.1667, 0.1667, 0.2632], ["H", 0.3333, 0.5, 0.2632], ["H", 0.5, 0.8333, 0.2632], ["H", 0.6667, 0.6667, 0.2632], ["H", 0.6667, 0.1667, 0.2632], ["H", 0.8333, 0.5, 0.2632], ["H", 0.0, 0.8333, 0.2632], ["H", 1.0, 0.3333, 0.2632], ["P", 0.3746, 0.6077, 0.7258], ["P", 0.0078, 0.6989, 0.7537], ["Al", 0.0009, 0.7057, 0.8059], ["O", 0.0309, 0.4584, 0.9526], ["N", 0.4337, 0.3337, 0.698], ["O", 0.6722, 0.0269, 0.7086], ["N", 0.3588, 0.128, 0.6518], ["O", 0.3187, 0.3461, 0.8607], ["O", 0.8229, 0.8647, 0.8023], ["O", 0.3061, 0.131, 0.9624], ["N", 0.771, 0.302, 0.9053], ["O", 0.4509, 0.4516, 0.649], ["N", 0.1713, 0.4462, 0.7896], ["Al", 0.3182, 0.8402, 0.7857], ["Al", 0.204, 0.0835, 0.6733], ["Al", 0.8856, 0.8789, 0.839], ["P", 0.5919, 0.7563, 0.8728], ["N", 0.5469, 0.1208, 0.8717], ["O", 0.5011, 0.1478, 0.6994], ["O", 0.212, 0.0103, 0.8687], ["P", 0.173, 0.9997, 0.8994], ["N", 0.144, 0.6065, 0.684], ["P", 0.5934, 0.3309, 0.7591], ["O", 0.9653, 0.6066, 0.8832], ["Al", 0.7932, 0.4667, 0.881], ["O", 0.6928, 0.4979, 0.9076], ["O", 0.418, 0.4516, 0.8109], ["O", 0.6894, 0.2636, 0.7511], ["Al", 0.9144, 0.3097, 0.9305], ["O", 0.6365, 0.3764, 0.7905], ["O", 0.2069, 0.7715, 0.8661], ["O", 0.3273, 0.5365, 0.9122], ["O", 0.1934, 0.1416, 0.9109], ["N", 0.6259, 0.611, 0.6951], ["Al", 0.6523, 0.3384, 0.9272], ["Al", 0.6794, 0.9967, 0.6705], ["P", 0.2567, 0.7594, 0.6716], ["O", 0.1694, 0.2286, 0.677], ["O", 0.5168, 0.6025, 0.8642], ["O", 0.7933, 0.1361, 0.869], ["O", 0.4325, 0.2391, 0.8299], ["Al", 0.2043, 0.4772, 0.9421], ["N", 0.811, 0.155, 0.9565], ["O", 0.2565, 0.5708, 0.8522], ["N", 0.9872, 0.067, 0.8478], ["O", 0.8512, 0.1247, 0.6556], ["Al", 0.6069, 0.0533, 0.7791], ["O", 0.0252, 0.0009, 0.9606], ["N", 0.6755, 0.8299, 0.6563], ["O", 0.0374, 0.0097, 0.6543], ["O", 0.9529, 0.4455, 0.647], ["Al", 0.739, 0.3276, 0.8144], ["P", 0.3987, 0.2025, 0.717], ["O", 0.6142, 0.1449, 0.8111], ["N", 0.9719, 0.5568, 0.7368], ["O", 0.3234, 0.5154, 0.699], ["O", 0.354, 0.7401, 0.6501], ["O", 0.509, 0.8235, 0.8605], ["O", 0.6204, 0.3166, 0.6561], ["O", 0.9319, 0.0505, 0.7135], ["N", 0.4378, 0.2204, 0.7504], ["N", 0.9637, 0.3027, 0.7459], ["P", 0.6827, 0.1532, 0.8856], ["O", 0.8674, 0.8208, 0.6875], ["O", 0.3404, 0.8594, 0.6961], ["N", 0.0275, 0.8761, 0.9123], ["O", 0.6528, 0.466, 0.7409], ["O", 0.2448, 0.5975, 0.7395], ["P", 0.0544, 0.1808, 0.823], ["P", 0.3888, 0.0826, 0.9416], ["P", 0.017, 0.3218, 0.781], ["P", 0.6932, 0.0128, 0.9436], ["O", 0.4821, 0.2096, 0.9239], ["O", 0.4858, 0.7552, 0.7183], ["Al", 0.8663, 0.4, 0.7581], ["O", 0.0611, 0.3114, 0.8423], ["P", 0.0738, 0.4626, 0.6663], ["N", 0.6247, 0.8674, 0.9582], ["O", 0.7476, 0.6291, 0.6502], ["N", 0.1342, 0.7687, 0.777], ["N", 0.696, 0.4195, 0.9614], ["Al", 0.8302, 0.1035, 0.7357], ["O", 0.0453, 0.6013, 0.8306], ["O", 0.1792, 0.8224, 0.6541], ["N", 0.7491, 0.7851, 0.7481], ["O", 0.178, 0.436, 0.6477], ["O", 0.6452, 0.0254, 0.913], ["N", 0.4503, 0.9462, 0.7591], ["O", 0.0214, 0.2821, 0.9064], ["Al", 0.3438, 0.7672, 0.843], ["N", 0.907, 0.3702, 0.7959], ["O", 0.3341, 0.7026, 0.8049], ["Al", 0.6263, 0.6091, 0.7353], ["P", 0.5038, 0.1514, 0.6648], ["O", 0.5462, 0.5734, 0.9558], ["Al", 0.34, 0.5047, 0.8747], ["Al", 0.3825, 0.576, 0.7911], ["O", 0.8812, 0.6446, 0.7767], ["Al", 0.9711, 0.1919, 0.8735], ["N", 0.5557, 0.0487, 0.6533], ["Al", 0.465, 0.0959, 0.8367], ["Al", 0.9859, 0.1195, 0.6768], ["O", 0.2092, 0.2142, 0.8156], ["Al", 0.0779, 0.4881, 0.7222], ["O", 0.7415, 0.8269, 0.8622], ["Al", 0.5807, 0.452, 0.6738], ["O", 0.3328, 0.6435, 0.9593], ["O", 0.3636, 0.9247, 0.8221], ["N", 0.9874, 0.171, 0.7924], ["N", 0.9818, 0.7777, 0.8403], ["O", 0.0125, 0.8119, 0.7329], ["Al", 0.8989, 0.8734, 0.7241], ["O", 0.4413, 0.5522, 0.7488], ["O", 0.7559, 0.4119, 0.8463], ["P", 0.7252, 0.7307, 0.673], ["N", 0.1926, 0.3271, 0.9604], ["P", 0.0032, 0.8488, 0.9463], ["P", 0.7163, 0.8451, 0.7777], ["P", 0.3551, 0.3195, 0.8299], ["Al", 0.1692, 0.1692, 0.947], ["Al", 0.4815, 0.6743, 0.9366], ["N", 0.7311, 0.9969, 0.7682], ["O", 0.5698, 0.736, 0.7891], ["O", 0.4647, 0.026, 0.9599], ["Al", 0.4861, 0.9172, 0.7225], ["O", 0.0179, 0.357, 0.6915], ["N", 0.8543, 0.7308, 0.9574], ["Al", 0.3237, 0.3878, 0.6779], ["O", 0.5932, 0.7607, 0.9065], ["O", 0.2509, 0.077, 0.7104], ["P", 0.0531, 0.7027, 0.8582], ["Al", 0.7026, 0.5733, 0.9436], ["O", 0.1212, 0.8337, 0.9617], ["O", 0.289, 0.9756, 0.9193], ["Al", 0.1215, 0.4889, 0.8252]]}, "structure_after_r2scan": {"lattice_angstrom": [[9.567, 5.524, 0.0], [-9.567, 5.524, 0.0], [0.0, 0.0, 45.787]], "sites_fractional": [["Ga", 0.9938, 0.4938, 0.6089], ["Ga", 0.1689, 0.8295, 0.6139], ["Ga", 0.0038, 0.9998, 0.615], ["Ga", 0.1687, 0.3428, 0.611], ["Ga", 0.3353, 0.671, 0.6126], ["Ga", 0.3391, 0.1626, 0.6124], ["Ga", 0.4949, 0.4956, 0.611], ["Ga", 0.6671, 0.8278, 0.6154], ["Ga", 0.5041, 0.9986, 0.6135], ["Ga", 0.6653, 0.3303, 0.6129], ["Ga", 0.8253, 0.6639, 0.6128], ["Ga", 0.8369, 0.1614, 0.6147], ["N", 0.1636, 0.6621, 0.5986], ["N", 0.3342, 0.9925, 0.598], ["N", 0.1717, 0.1714, 0.6006], ["N", 0.3348, 0.5056, 0.5976], ["N", 0.5059, 0.835, 0.599], ["N", 0.5016, 0.3307, 0.5979], ["N", 0.6615, 0.6638, 0.5979], ["N", 0.8361, 0.9959, 0.5999], ["N", 0.6742, 0.1693, 0.5993], ["N", 0.8278, 0.4992, 0.599], ["N", 0.9998, 0.8301, 0.601], ["N", 0.9962, 0.3259, 0.5975], ["Ga", 0.1673, 0.6672, 0.556], ["Ga", 0.3338, 0.9985, 0.556], ["Ga", 0.1673, 0.1671, 0.5568], ["Ga", 0.3339, 0.5015, 0.5554], ["Ga", 0.5018, 0.8342, 0.5566], ["Ga", 0.5003, 0.3328, 0.5557], ["Ga", 0.6657, 0.6673, 0.5559], ["Ga", 0.8334, 0.9992, 0.5571], ["Ga", 0.6683, 0.1672, 0.5565], ["Ga", 0.8313, 0.4998, 0.5559], ["Ga", 0.0003, 0.8332, 0.557], ["Ga", 0.9986, 0.3307, 0.5554], ["N", 0.0, 0.5, 0.5421], ["N", 0.1667, 0.8333, 0.5421], ["N", 0.0, 0.0, 0.5421], ["N", 0.1667, 0.3333, 0.5421], ["N", 0.3333, 0.6667, 0.5421], ["N", 0.3333, 0.1667, 0.5421], ["N", 0.5, 0.5, 0.5421], ["N", 0.6667, 0.8333, 0.5421], ["N", 0.5, 0.0, 0.5421], ["N", 0.6667, 0.3333, 0.5421], ["N", 0.8333, 0.6667, 0.5421], ["N", 0.8333, 0.1667, 0.5421], ["Ga", 0.0, 0.5, 0.4993], ["Ga", 0.1667, 0.8333, 0.4993], ["Ga", 0.0, 0.0, 0.4993], ["Ga", 0.1667, 0.3333, 0.4993], ["Ga", 0.3333, 0.6667, 0.4993], ["Ga", 0.3333, 0.1667, 0.4993], ["Ga", 0.5, 0.5, 0.4993], ["Ga", 0.6667, 0.8333, 0.4993], ["Ga", 0.5, 0.0, 0.4993], ["Ga", 0.6667, 0.3333, 0.4993], ["Ga", 0.8333, 0.6667, 0.4993], ["Ga", 0.8333, 0.1667, 0.4993], ["N", 0.1667, 0.6667, 0.4854], ["N", 0.3333, 1.0, 0.4854], ["N", 0.1667, 0.1667, 0.4854], ["N", 0.3333, 0.5, 0.4854], ["N", 0.5, 0.8333, 0.4854], ["N", 0.5, 0.3333, 0.4854], ["N", 0.6667, 0.6667, 0.4854], ["N", 0.8333, 1.0, 0.4854], ["N", 0.6667, 0.1667, 0.4854], ["N", 0.8333, 0.5, 0.4854], ["N", 0.0, 0.8333, 0.4854], ["N", 1.0, 0.3333, 0.4854], ["Ga", 0.1667, 0.6667, 0.4426], ["Ga", 0.3333, 1.0, 0.4426], ["Ga", 0.1667, 0.1667, 0.4426], ["Ga", 0.3333, 0.5, 0.4426], ["Ga", 0.5, 0.8333, 0.4426], ["Ga", 0.5, 0.3333, 0.4426], ["Ga", 0.6667, 0.6667, 0.4426], ["Ga", 0.8333, 1.0, 0.4426], ["Ga", 0.6667, 0.1667, 0.4426], ["Ga", 0.8333, 0.5, 0.4426], ["Ga", 0.0, 0.8333, 0.4426], ["Ga", 1.0, 0.3333, 0.4426], ["N", 0.0, 0.5, 0.4286], ["N", 0.1667, 0.8333, 0.4286], ["N", 0.0, 0.0, 0.4286], ["N", 0.1667, 0.3333, 0.4286], ["N", 0.3333, 0.6667, 0.4286], ["N", 0.3333, 0.1667, 0.4286], ["N", 0.5, 0.5, 0.4286], ["N", 0.6667, 0.8333, 0.4286], ["N", 0.5, 0.0, 0.4286], ["N", 0.6667, 0.3333, 0.4286], ["N", 0.8333, 0.6667, 0.4286], ["N", 0.8333, 0.1667, 0.4286], ["Ga", 0.0, 0.5, 0.3859], ["Ga", 0.1667, 0.8333, 0.3859], ["Ga", 0.0, 0.0, 0.3859], ["Ga", 0.1667, 0.3333, 0.3859], ["Ga", 0.3333, 0.6667, 0.3859], ["Ga", 0.3333, 0.1667, 0.3859], ["Ga", 0.5, 0.5, 0.3859], ["Ga", 0.6667, 0.8333, 0.3859], ["Ga", 0.5, 0.0, 0.3859], ["Ga", 0.6667, 0.3333, 0.3859], ["Ga", 0.8333, 0.6667, 0.3859], ["Ga", 0.8333, 0.1667, 0.3859], ["N", 0.1667, 0.6667, 0.3719], ["N", 0.3333, 1.0, 0.3719], ["N", 0.1667, 0.1667, 0.3719], ["N", 0.3333, 0.5, 0.3719], ["N", 0.5, 0.8333, 0.3719], ["N", 0.5, 0.3333, 0.3719], ["N", 0.6667, 0.6667, 0.3719], ["N", 0.8333, 1.0, 0.3719], ["N", 0.6667, 0.1667, 0.3719], ["N", 0.8333, 0.5, 0.3719], ["N", 0.0, 0.8333, 0.3719], ["N", 1.0, 0.3333, 0.3719], ["H", 0.3333, 1.0, 0.3496], ["H", 0.1667, 0.1667, 0.3496], ["H", 0.3333, 0.5, 0.3496], ["H", 0.5, 0.8333, 0.3496], ["H", 0.6667, 0.6667, 0.3496], ["H", 0.6667, 0.1667, 0.3496], ["H", 0.8333, 0.5, 0.3496], ["H", 0.0, 0.8333, 0.3496], ["H", 1.0, 0.3333, 0.3496], ["Ga", 0.0013, 0.4954, 0.9955], ["Ga", 0.1595, 0.8312, 0.0016], ["Ga", 0.9984, 0.9988, 0.0029], ["Ga", 0.1696, 0.3328, 0.0003], ["Ga", 0.3336, 0.6667, 0.9996], ["Ga", 0.3324, 0.1672, 0.004], ["Ga", 0.5015, 0.5061, 0.9973], ["Ga", 0.6638, 0.8369, 0.9991], ["Ga", 0.4955, 0.0041, 0.0012], ["Ga", 0.6716, 0.3461, 0.9983], ["Ga", 0.8373, 0.6731, 0.9992], ["Ga", 0.8325, 0.1677, 0.9994], ["N", 0.1644, 0.664, 0.012], ["N", 0.3284, 0.9973, 0.0152], ["N", 0.1648, 0.1645, 0.0157], ["N", 0.3369, 0.5031, 0.0143], ["N", 0.4962, 0.8367, 0.0139], ["N", 0.4986, 0.3381, 0.0134], ["N", 0.6673, 0.6711, 0.0132], ["N", 0.8316, 0.0011, 0.0137], ["N", 0.6654, 0.1716, 0.0129], ["N", 0.8446, 0.5086, 0.0135], ["N", 0.998, 0.8349, 0.0163], ["N", 0.9989, 0.3328, 0.0133], ["Ga", 0.1655, 0.6647, 0.0557], ["Ga", 0.3326, 0.999, 0.0575], ["Ga", 0.1661, 0.1668, 0.0577], ["Ga", 0.3349, 0.5005, 0.0564], ["Ga", 0.4991, 0.8333, 0.0565], ["Ga", 0.501, 0.3357, 0.0563], ["Ga", 0.6667, 0.667, 0.0559], ["Ga", 0.8325, 1.0, 0.0567], ["Ga", 0.6668, 0.1682, 0.056], ["Ga", 0.8363, 0.5019, 0.0558], ["Ga", 0.999, 0.8327, 0.0577], ["Ga", 0.9997, 0.334, 0.056], ["N", 0.0, 0.5, 0.0707], ["N", 0.1667, 0.8333, 0.0707], ["N", 0.0, 0.0, 0.0707], ["N", 0.1667, 0.3333, 0.0707], ["N", 0.3333, 0.6667, 0.0707], ["N", 0.3333, 0.1667, 0.0707], ["N", 0.5, 0.5, 0.0707], ["N", 0.6667, 0.8333, 0.0707], ["N", 0.5, 0.0, 0.0707], ["N", 0.6667, 0.3333, 0.0707], ["N", 0.8333, 0.6667, 0.0707], ["N", 0.8333, 0.1667, 0.0707], ["Ga", 0.0, 0.5, 0.1134], ["Ga", 0.1667, 0.8333, 0.1134], ["Ga", 0.0, 0.0, 0.1134], ["Ga", 0.1667, 0.3333, 0.1134], ["Ga", 0.3333, 0.6667, 0.1134], ["Ga", 0.3333, 0.1667, 0.1134], ["Ga", 0.5, 0.5, 0.1134], ["Ga", 0.6667, 0.8333, 0.1134], ["Ga", 0.5, 0.0, 0.1134], ["Ga", 0.6667, 0.3333, 0.1134], ["Ga", 0.8333, 0.6667, 0.1134], ["Ga", 0.8333, 0.1667, 0.1134], ["N", 0.1667, 0.6667, 0.1274], ["N", 0.3333, 1.0, 0.1274], ["N", 0.1667, 0.1667, 0.1274], ["N", 0.3333, 0.5, 0.1274], ["N", 0.5, 0.8333, 0.1274], ["N", 0.5, 0.3333, 0.1274], ["N", 0.6667, 0.6667, 0.1274], ["N", 0.8333, 1.0, 0.1274], ["N", 0.6667, 0.1667, 0.1274], ["N", 0.8333, 0.5, 0.1274], ["N", 0.0, 0.8333, 0.1274], ["N", 1.0, 0.3333, 0.1274], ["Ga", 0.1667, 0.6667, 0.1702], ["Ga", 0.3333, 1.0, 0.1702], ["Ga", 0.1667, 0.1667, 0.1702], ["Ga", 0.3333, 0.5, 0.1702], ["Ga", 0.5, 0.8333, 0.1702], ["Ga", 0.5, 0.3333, 0.1702], ["Ga", 0.6667, 0.6667, 0.1702], ["Ga", 0.8333, 1.0, 0.1702], ["Ga", 0.6667, 0.1667, 0.1702], ["Ga", 0.8333, 0.5, 0.1702], ["Ga", 0.0, 0.8333, 0.1702], ["Ga", 1.0, 0.3333, 0.1702], ["N", 0.0, 0.5, 0.1841], ["N", 0.1667, 0.8333, 0.1841], ["N", 0.0, 0.0, 0.1841], ["N", 0.1667, 0.3333, 0.1841], ["N", 0.3333, 0.6667, 0.1841], ["N", 0.3333, 0.1667, 0.1841], ["N", 0.5, 0.5, 0.1841], ["N", 0.6667, 0.8333, 0.1841], ["N", 0.5, 0.0, 0.1841], ["N", 0.6667, 0.3333, 0.1841], ["N", 0.8333, 0.6667, 0.1841], ["N", 0.8333, 0.1667, 0.1841], ["Ga", 0.0, 0.5, 0.2269], ["Ga", 0.1667, 0.8333, 0.2269], ["Ga", 0.0, 0.0, 0.2269], ["Ga", 0.1667, 0.3333, 0.2269], ["Ga", 0.3333, 0.6667, 0.2269], ["Ga", 0.3333, 0.1667, 0.2269], ["Ga", 0.5, 0.5, 0.2269], ["Ga", 0.6667, 0.8333, 0.2269], ["Ga", 0.5, 0.0, 0.2269], ["Ga", 0.6667, 0.3333, 0.2269], ["Ga", 0.8333, 0.6667, 0.2269], ["Ga", 0.8333, 0.1667, 0.2269], ["N", 0.1667, 0.6667, 0.2409], ["N", 0.3333, 1.0, 0.2409], ["N", 0.1667, 0.1667, 0.2409], ["N", 0.3333, 0.5, 0.2409], ["N", 0.5, 0.8333, 0.2409], ["N", 0.5, 0.3333, 0.2409], ["N", 0.6667, 0.6667, 0.2409], ["N", 0.8333, 1.0, 0.2409], ["N", 0.6667, 0.1667, 0.2409], ["N", 0.8333, 0.5, 0.2409], ["N", 0.0, 0.8333, 0.2409], ["N", 1.0, 0.3333, 0.2409], ["H", 0.3333, 1.0, 0.2632], ["H", 0.1667, 0.1667, 0.2632], ["H", 0.3333, 0.5, 0.2632], ["H", 0.5, 0.8333, 0.2632], ["H", 0.6667, 0.6667, 0.2632], ["H", 0.6667, 0.1667, 0.2632], ["H", 0.8333, 0.5, 0.2632], ["H", 0.0, 0.8333, 0.2632], ["H", 1.0, 0.3333, 0.2632], ["P", 0.3714, 0.6025, 0.727], ["P", 0.0054, 0.6902, 0.7552], ["Al", 0.9939, 0.6866, 0.8075], ["O", 0.0288, 0.4545, 0.9533], ["N", 0.4372, 0.3315, 0.6985], ["O", 0.6691, 0.0204, 0.7101], ["N", 0.3566, 0.1239, 0.652], ["O", 0.3214, 0.3362, 0.8619], ["O", 0.8223, 0.8554, 0.8039], ["O", 0.3006, 0.1271, 0.9626], ["N", 0.7664, 0.2947, 0.9059], ["O", 0.4524, 0.4506, 0.6497], ["N", 0.1715, 0.438, 0.7904], ["Al", 0.3125, 0.826, 0.7877], ["Al", 0.2018, 0.0833, 0.6736], ["Al", 0.8891, 0.8723, 0.8402], ["P", 0.5965, 0.7479, 0.8742], ["N", 0.541, 0.1086, 0.8734], ["O", 0.4978, 0.1414, 0.6995], ["O", 0.2065, 0.9994, 0.8691], ["P", 0.1674, 0.9907, 0.8997], ["N", 0.1428, 0.6015, 0.6847], ["P", 0.5923, 0.3253, 0.759], ["O", 0.9665, 0.5941, 0.8846], ["Al", 0.7925, 0.4596, 0.8812], ["O", 0.6924, 0.4931, 0.9076], ["O", 0.4182, 0.4426, 0.8122], ["O", 0.69, 0.2669, 0.7484], ["Al", 0.9112, 0.3056, 0.9309], ["O", 0.6317, 0.3608, 0.7909], ["O", 0.207, 0.762, 0.868], ["O", 0.3297, 0.527, 0.9133], ["O", 0.1833, 0.1312, 0.9109], ["N", 0.6256, 0.6092, 0.696], ["Al", 0.6468, 0.3323, 0.9269], ["Al", 0.679, 0.9944, 0.6719], ["P", 0.255, 0.7547, 0.6725], ["O", 0.1721, 0.2307, 0.6774], ["O", 0.5219, 0.5935, 0.8661], ["O", 0.7924, 0.1313, 0.8697], ["O", 0.4285, 0.226, 0.8305], ["Al", 0.2011, 0.4704, 0.9419], ["N", 0.8113, 0.1507, 0.9571], ["O", 0.2625, 0.5653, 0.855], ["N", 0.9863, 0.0618, 0.849], ["O", 0.8501, 0.1243, 0.6564], ["Al", 0.5986, 0.0279, 0.7829], ["O", 0.0217, 0.9939, 0.961], ["N", 0.6781, 0.8289, 0.6572], ["O", 0.0353, 0.0124, 0.655], ["O", 0.9507, 0.4432, 0.6477], ["Al", 0.7372, 0.3175, 0.8147], ["P", 0.3982, 0.1981, 0.7174], ["O", 0.6143, 0.1335, 0.8128], ["N", 0.9704, 0.5509, 0.7373], ["O", 0.3206, 0.5092, 0.7004], ["O", 0.3526, 0.7369, 0.6506], ["O", 0.5145, 0.8155, 0.8618], ["O", 0.6184, 0.3126, 0.6562], ["O", 0.9312, 0.0475, 0.7145], ["N", 0.4354, 0.2134, 0.7507], ["N", 0.9648, 0.2968, 0.7465], ["P", 0.6804, 0.146, 0.8861], ["O", 0.869, 0.8162, 0.6886], ["O", 0.3393, 0.8536, 0.697], ["N", 0.023, 0.8658, 0.9128], ["O", 0.6449, 0.4643, 0.7429], ["O", 0.242, 0.5929, 0.7405], ["P", 0.0532, 0.1759, 0.8241], ["P", 0.3854, 0.0824, 0.9415], ["P", 0.0149, 0.3158, 0.7822], ["P", 0.6948, 0.0075, 0.9442], ["O", 0.4739, 0.2105, 0.9237], ["O", 0.4836, 0.7489, 0.7192], ["Al", 0.8639, 0.3921, 0.758], ["O", 0.0641, 0.3086, 0.8433], ["P", 0.0721, 0.4595, 0.6669], ["N", 0.6242, 0.8628, 0.9591], ["O", 0.7476, 0.6264, 0.651], ["N", 0.1296, 0.7538, 0.7791], ["N", 0.6931, 0.4125, 0.9613], ["Al", 0.827, 0.0961, 0.7377], ["O", 0.0474, 0.5893, 0.8324], ["O", 0.1768, 0.8168, 0.6548], ["N", 0.7505, 0.781, 0.7491], ["O", 0.1756, 0.435, 0.6477], ["O", 0.6464, 0.0192, 0.9138], ["N", 0.4454, 0.9321, 0.7614], ["O", 0.0196, 0.2784, 0.9073], ["Al", 0.347, 0.7603, 0.8454], ["N", 0.9018, 0.3622, 0.7956], ["O", 0.329, 0.6873, 0.8076], ["Al", 0.6245, 0.6074, 0.7363], ["P", 0.5017, 0.1475, 0.6651], ["O", 0.5447, 0.567, 0.9568], ["Al", 0.3446, 0.4948, 0.8759], ["Al", 0.3841, 0.567, 0.7919], ["O", 0.8776, 0.6345, 0.7778], ["Al", 0.971, 0.1888, 0.8739], ["N", 0.5551, 0.0455, 0.6537], ["Al", 0.4651, 0.0869, 0.8379], ["Al", 0.9879, 0.1297, 0.6788], ["O", 0.2073, 0.2071, 0.8165], ["Al", 0.0752, 0.4785, 0.7238], ["O", 0.7469, 0.8184, 0.8644], ["Al", 0.584, 0.4512, 0.6747], ["O", 0.3306, 0.6371, 0.9596], ["O", 0.3656, 0.9139, 0.8239], ["N", 0.9831, 0.1652, 0.794], ["N", 0.9789, 0.7633, 0.8419], ["O", 0.0137, 0.8075, 0.7352], ["Al", 0.9018, 0.8696, 0.7254], ["O", 0.4389, 0.548, 0.75], ["O", 0.7523, 0.4009, 0.8468], ["P", 0.7268, 0.7287, 0.6742], ["N", 0.1884, 0.3211, 0.9609], ["P", 0.9994, 0.8411, 0.9467], ["P", 0.7175, 0.8378, 0.7791], ["P", 0.3538, 0.3089, 0.8308], ["Al", 0.1621, 0.1631, 0.9467], ["Al", 0.4792, 0.6654, 0.9371], ["N", 0.7302, 0.9882, 0.77], ["O", 0.5698, 0.7283, 0.7904], ["O", 0.4656, 0.0308, 0.96], ["Al", 0.4835, 0.9096, 0.7246], ["O", 0.0165, 0.3497, 0.6915], ["N", 0.85, 0.7241, 0.9581], ["Al", 0.3282, 0.3869, 0.6791], ["O", 0.5953, 0.7525, 0.908], ["O", 0.2488, 0.076, 0.7104], ["P", 0.0537, 0.6912, 0.8595], ["Al", 0.7003, 0.567, 0.9434], ["O", 0.1161, 0.8248, 0.9623], ["O", 0.285, 0.971, 0.9201], ["Al", 0.1387, 0.4916, 0.8261]]}, "definitions": "The barrier for holes is the channel's valence edge less the insulator's, and that for electrons is the insulator's conduction edge less the channel's. By our own rule, the glass's valence edge passes over one filled level for every 20 anions, which in oxides usually puts it 0.2 to 0.7 eV under the highest, and with nitrogen can put it further. Its conduction edge passes over up to as many empty levels that are spread over fewer than ten atoms.", "run_times": ["r²SCAN and HSE06 on the channel's crystal (4 atoms): 11 s on 16 vCPUs (Intel Xeon).", "melt, quench and vibrations of the glass with PET-MAD, 6 runs (119 atoms): 1,850 to 2,402 s each on 4 vCPUs (AMD EPYC).", "r²SCAN relaxation of the glass in the DFT code, with no result: 1,349 s on 16 vCPUs (Intel Xeon).", "r²SCAN relaxation of the glass in the DFT code, 5 runs (119 atoms): 199 to 255 s each on 16 vCPUs (AMD EPYC, Intel Xeon).", "levels of the glass in the DFT code, once with HSE06 and twice with dielectric-dependent PBE0, 5 runs (119 atoms): 127 to 495 s each on 16 vCPUs (AMD EPYC, Intel Xeon).", "melt and quench of the insulator on the channel with PET-MAD, 10 runs (303 atoms): 681 to 2,543 s each on 16 vCPUs (AMD EPYC, Intel Xeon).", "r²SCAN relaxation of the stack in the DFT code, 10 runs (393 atoms): 301 to 726 s each on 16 vCPUs (AMD EPYC, Intel Xeon)."]}